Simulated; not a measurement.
{"formula": "WO2", "space_group": "Fm-3m", "property": "phonon spectrum", "method": {"name": "harmonic phonons by finite displacements in r²SCAN+U", "program": "The DFT code for the forces and phonopy 4.13 for the interpolation, with our own scripts for the force constants and sums", "known_error": "In our tests of r²SCAN on magnetic insulators, mostly with a U, the highest optical frequency at Γ, without any longitudinal shift, was typically 1% from the measured one and at worst 35% (17 crystals), and the entropy, which lacks the spins' part, up to 22% too low (4)."}, "notes": ["The force constants are from frozen waves at 16 distinct wavevectors, on a superlattice that is at least 21 Å across.", "The LO–TO splitting is from Born charges and ε∞ found by perturbation theory with PBEsol+U, on the crystal as relaxed in PBEsol+U, with a U of 6.2 eV on W, so the longitudinal modes and the highest frequency are less sure than the rest.", "The sums over the modes are given whether or not the crystal survives to each temperature, and leave out anharmonicity, thermal expansion and the spins' part.", "An instability between the calculated wavevectors could be missed, as could a weak one to a uniform strain.", "The Debye temperature is that of a Debye spectrum with the same mean frequency, and can lie far from the usual one, which rests on the sound waves.", "The dispersion's lines are in the reciprocal axes of the conventional cell, and run from Γ up to the wave that doubles the primitive cell. A point with * is interpolated, which is least sure for the lowest branches, and can make a real mode imaginary. At ζ = 0 the longitudinal modes have their shift for that direction.", "The values leave out spin–orbit coupling.", "The remaining notes are on the crystal's structure and ground state.", "The gap in r²SCAN+U may be too narrow, but a U on Mo or W can also open a gap in a crystal that is really a metal.", "The magnetic orders were compared without spin–orbit coupling, which is strong on W, and can change which is lowest.", "r²SCAN+U can choose the wrong magnetic order, or give one to a crystal that really has none."], "caution": "The crystal's structure or ground state is in some doubt; see the notes after the results.", "structure": {"cell": {"a": 4.956}, "sites": [["W", "4a", 0, 0, 0], ["O", "8c", 0.25, 0.25, 0.25]], "relaxed_in": "r²SCAN+U (U = 3 eV on W)", "starting_structure": "a calculated one from the Alexandria database"}, "values": {"has_imaginary_modes": false, "highest_frequency_cm-1": 709, "optical_frequencies_at_gamma_cm-1": [422, 422, 422, 625, 625, 625], "frequencies_at_zone_boundary_cm-1": {"L": [146, 146, 232, 510, 510, 543, 563, 563, 609], "X": [165, 165, 274, 294, 424, 424, 615, 615, 709]}, "dispersion_cm-1": {"(ζ, 0, 0)": {"ζ = 0": [0, 0, 0, 422, 422, 624, 625, 625, 625], "ζ = 1/4*": [61, 61, 118, 415, 415, 597, 626, 626, 644], "ζ = 1/2*": [118, 118, 207, 402, 402, 512, 626, 626, 675], "ζ = 3/4*": [154, 154, 258, 382, 414, 414, 620, 620, 698], "ζ = 1": [165, 165, 274, 294, 424, 424, 615, 615, 709]}, "(ζ, ζ, 0)": {"ζ = 0": [0, 0, 0, 422, 422, 624, 625, 625, 625], "ζ = 1/4*": [86, 97, 150, 411, 447, 588, 608, 628, 636], "ζ = 1/2*": [145, 164, 224, 402, 478, 514, 559, 620, 667], "ζ = 3/4*": [161, 199, 235, 322, 435, 475, 585, 615, 699], "ζ = 1": [165, 165, 274, 294, 424, 424, 615, 615, 709]}, "(ζ, ζ, ζ)": {"ζ = 0": [0, 0, 0, 422, 422, 624, 625, 625, 625], "ζ = 1/8*": [61, 61, 94, 427, 427, 615, 621, 621, 629], "ζ = 1/4*": [110, 110, 173, 444, 444, 583, 610, 610, 629], "ζ = 3/8*": [138, 138, 220, 482, 482, 556, 584, 584, 613], "ζ = 1/2": [146, 146, 232, 510, 510, 543, 563, 563, 609]}}, "density_of_states": {"bin_width_cm-1": 40, "percent_of_modes": [0, 1, 2, 11, 8, 8, 2, 1, 2, 2, 12, 7, 6, 4, 7, 16, 5, 5]}, "mean_frequency_cm-1": 416, "mean_frequency_by_element_cm-1": {"W": 187, "O": 530}, "debye_temperature_of_the_mean_frequency_K": 797, "widest_gap_cm-1": 14, "branch_groups": [{"branches": 3, "range_cm-1": [0, 274], "kinetic_energy_percent": {"W": 96}}, {"branches": 6, "range_cm-1": [288, 709], "kinetic_energy_percent": {"O": 98}}], "zero_point_energy_meV_per_atom": 77.3, "vibrational_free_energy_meV_per_atom": {"50 K": 77, "100 K": 76, "200 K": 70, "298 K": 57, "600 K": -15, "1000 K": -166}, "vibrational_entropy_J_per_K_mol_atoms": {"50 K": 0.6, "100 K": 3.1, "200 K": 9.4, "298 K": 15.5, "600 K": 29.8, "1000 K": 41.8}, "isochoric_heat_capacity_J_per_K_mol_atoms": {"50 K": 1.7, "100 K": 5.8, "200 K": 13.0, "298 K": 17.6, "600 K": 22.7, "1000 K": 24.1}, "isochoric_specific_heat_at_298_K_J_per_g_K": 0.245, "mean_on_site_force_constant_N_per_m": {"W": 443, "O": 277}, "rms_displacement_along_one_axis_at_298_K_Å": {"W": 0.042, "O": 0.056}, "rms_displacement_along_one_axis_at_0_K_Å": {"W": 0.024, "O": 0.046}}, "measured": ["Measured on WO2 (P21/c): heat capacity 56.1 J/(mol K) (298 K).", "Measured on WO2 (P21/c): standard entropy 50.5 J/(mol K) (298 K).", "Measured on WO2 (P21/c): standard entropy 50.54 J/(mol K) (298.15 K).", "Measured on WO2 (P21/c): standard entropy 50.54 J/(mol K), or 16.85 J/(K·mol of atoms) (298.15 K)."], "ground_state": {"method": "r²SCAN+U", "program": "dft", "energy_above_hull_meV_per_atom": 0, "magnetic_order": "ferromagnetic"}, "notes_on_the_results": {"notes": ["The optical frequencies at Γ are without the shift of the longitudinal modes, which takes none above the highest.", "The zone's boundary is listed only where a wave doubles the cell. The softest mode there has 98% of its kinetic energy on W, and moves the atoms mostly across the wavevector. W moves furthest.", "The forces are those of its calculated ferromagnetic order at 0 K.", "The remaining notes are on the crystal's structure and ground state.", "One compound that might be among its lowest competing phases, W₈O₂₁ (from the Materials Project, space group Pbam, with 116 atoms in its primitive cell), went uncalculated, so the energy above the hull may be too low.", "The lowest calculated mixture of competing phases rests on the fitted energy of W, with which that metal's compounds are usually off by 0.1 eV for each of its atoms, and seldom by over 0.3. Alloys and other metal-rich compounds of W are left out in r²SCAN+U, and one of them might lower the mixture.", "A U works against bonds between atoms of Mo or W, and favours moments in their place. In this crystal, atoms of Mo or W have moments, and their polyhedra share edges or faces. Not all such neighbours really bond. But if these do, their moments, their couplings and the gap may be false, and a form with shorter bonds may be more stable. An oxide may also seem much more stable than it is: of 36 with such moments, the U lowered the energy above the hull in 28, and by over 100 meV per atom in 11."]}, "run_times": {"this_property": ["r²SCAN+U single point, 6 runs (spin-polarised): from 4 s to 29 s (both of those: 3 atoms, 864 k-points) on 4 vCPUs (Intel Xeon), summing to 2.1 min.", "r²SCAN+U single point, 35 runs (spin-polarised): from 13 s (9 atoms, 288 k-points) to 76 s (18 atoms, 144 k-points) on 16 vCPUs, summing to 21 min.", "PBEsol+U single point, 5 runs (3 atoms, spin-polarised): from 2 s (7×7×7 k-mesh) to 5 s (6×6×6 k-mesh, light settings) on 4 vCPUs (Intel Xeon), summing to 16 s.", "PBEsol+U search for the lowest filling of the orbitals, 2 runs (3 atoms, 4×4×4 k-mesh, spin-polarised, light settings): 1 to 2 s each on 4 vCPUs (Intel Xeon).", "PBEsol+U relaxation (3 atoms, 7×7×7 k-mesh, spin-polarised, 4 steps): 4 s on 4 vCPUs (Intel Xeon).", "PBEsol+U single point with band energies, 5 runs (3 atoms, 11×11×11 k-mesh, spin-polarised): from 7 s (bands at 75 k-points) to 8 s (bands at 10 k-points) on 4 vCPUs (Intel Xeon), summing to 37 s.", "PBEsol+U DFPT permittivity and Born charges with their ground state (3 atoms, 7×7×7 k-mesh, further k-points of its own for the field's response, spin-polarised): 17 s on 4 vCPUs (Intel Xeon).", "phonopy, phonon spectrum and thermal properties from given force constants (3 atoms): 2 s on 4 vCPUs (AMD EPYC).", "phonopy, phonon density of states from given force constants (3 atoms): 7 s on 4 vCPUs (AMD EPYC).", "phonopy, phonon dispersion from given force constants (3 atoms): 2 s on 4 vCPUs (AMD EPYC).", "Together these used 5.9 vCPU-hours."]}}